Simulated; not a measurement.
{"formula": "HfCo4Ni", "space_group": "F-43m", "property": "Bader charges", "method": {"name": "r²SCAN, with Bader's analysis of the density", "program": "our DFT code", "known_error": "In our tests on over 100 crystals, our DFT code's and VASP's mean charges of an element differed by 0.01 e in the median, and by about 0.3 e at most, in perchlorates, where our DFT code's match a calculation with all the electrons."}, "notes": ["A Bader charge is not an oxidation state: in a salt it's usually smaller, and in an alloy it also counts how the atoms share the space.", "Our own script averages the atoms' charges, and gives any maximum of the density on a bond between two like atoms of a non-metal or metalloid to those atoms.", "Electrons between the atoms, as in an electride, count as an atom's unless the density has a maximum there.", "The values leave out spin–orbit coupling.", "The remaining notes are on the crystal's structure and ground state.", "r²SCAN puts the magnetic metals Cr, Fe and Co too low in energy beside many of their compounds, so one that has been made can seem unstable, most of all where that element is among its competing phases.", "r²SCAN can give a metal moments that are too large, or that the real one lacks, and can choose the wrong order."], "values": {"mean_charges_e": {"Hf": 1.62, "Co": -0.34, "Ni": -0.25}, "mean_basin_volumes_Å3": {"Hf": 12.7, "Co": 12.1, "Ni": 13.2}}, "structure": {"cell": {"a": 6.674}, "sites": [["Hf", "4a", 0, 0, 0], ["Co", "16e", 0.6244, 0.6244, 0.6244], ["Ni", "4c", 0.25, 0.25, 0.25]], "relaxed_in": "r²SCAN", "starting_structure": "a calculated one from the Alexandria database"}, "ground_state": {"method": "r²SCAN", "program": "our DFT code", "energy_above_hull_meV_per_atom": 97, "magnetic_order": "ferromagnetic"}, "run_times": {"this_property": ["Our DFT code, r²SCAN single point with Bader charges (6 atoms, 11×11×11 k-mesh, spin-polarised): 2.2 min on 4 vCPUs (Intel Xeon)."]}}